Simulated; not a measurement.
{"formula": "LaRhO3", "space_group": "Pnma", "property": "the gap and the moments in a hybrid functional", "method": {"name": "a hybrid functional, starting from the crystal as relaxed in r²SCAN", "program": "dft", "settings": {"hybrid": "B3LYP"}, "run_in": "B3LYP", "as_run": ["The DFT code calculated the crystal as relaxed in r²SCAN, with no atom moved, in B3LYP, which has 20% exact exchange at every range, with parameters fitted to molecules."], "in_general": "Bands and any moments are made self-consistent in the hybrid from the ground state's magnetic order, with atoms held and without spin–orbit coupling. The less a crystal screens, the more exact exchange it needs. In our tests against 125 nonmagnetic solids' measured gaps, HSE06 was mostly nearer where PBE0 gave under 5 eV, which averaged 0.5 too wide. PBE0 was nearer above. Beyond 6.5 eV both fell short. The DFT code gives the levels and the moments, and our own scripts find the band edges among them."}, "notes": ["The DFT code calculated the crystal as relaxed in r²SCAN, with no atom moved, in B3LYP, which has 20% exact exchange at every range, with parameters fitted to molecules."], "values": {"band_gap_by_B3LYP_in_eV": 2.46}, "structure": {"cell": {"a": 5.751, "b": 7.904, "c": 5.516}, "sites": [["La", "4c", 0.0616, 0.25, 0.4843], ["Rh", "4a", 0, 0, 0], ["O", "4c", 0.4759, 0.25, 0.5966], ["O", "8d", 0.2004, 0.5493, 0.6951]], "relaxed_in": "r²SCAN", "starting_structure": "a measured one from the Crystallography Open Database"}, "notes_on_the_results": {"notes": ["Band gap (B3LYP): 2.46 eV, direct, at Γ. r²SCAN's own gap is 0.84 eV, and direct."]}, "run_times": {"this_calculation": ["B3LYP single point (20 atoms, 64 k-points): 36 s on 16 vCPUs (AMD EPYC).", "B3LYP single point with band energies (20 atoms, 64 k-points, bands at 1 k-point): 46 s on 16 vCPUs (AMD EPYC).", "Together these used 22 vCPU-minutes."]}}